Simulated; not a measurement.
{"formula": "Sc2VAl3", "space_group": "R-3m", "property": "relaxed structure and formation energy", "method": {"name": "r²SCAN", "program": "dft", "known_error": "On magnetic metals in our tests, it missed measured formation enthalpies by 0.08 eV per atom and volumes by 2% on average. Its competing phases and elements may have used one too. Put on one zero, their energies agreed within 0.13 meV per atom in nine of ten, but about one magnetic run in fifty ended in another state."}, "notes": ["A learned potential took the relaxation's first steps, and DFT finished it. No distortion of lower symmetry was looked for, except any that an order of spins or orbitals brings, so the crystal may be unstable against one.", "The hull is built from a list of measured and predicted phases of these elements, in the same method. Most of those were relaxed by a learned potential and then loosely by DFT, which in a few left the potential's cell as it was.", "In our tests the cohesive energies of 22 transition metals missed by 0.4 eV per atom on average, and a compound carries its elements' errors in proportion.", "The states at the Fermi level are averaged over about 0.1 eV.", "Our list of phases has no other structure of this formula, so none was compared.", "r²SCAN can give a metal moments that are too large, or that the real one lacks, and can choose the wrong order."], "structure": {"cell": {"a": 5.385, "c": 13.026}, "sites": [["Sc", "6c", 0, 0, 0.3725], ["V", "3a", 0, 0, 0], ["Al", "9d", 0.5, 0, 0.5]], "relaxed_in": "r²SCAN", "before_relaxation": {"source": "a calculated one from the Alexandria database", "space_group": "R-3m", "cell": {"a": 5.384, "c": 12.923}, "sites": [["Sc", "6c", 0, 0, 0.3719], ["V", "3a", 0, 0, 0], ["Al", "9d", 0.5, 0, 0.5]]}}, "values": {"formation_energy_eV_per_atom": -0.471, "energy_above_hull_meV_per_atom": 0, "cohesive_energy_eV_per_atom": 4.39, "band_gap_eV": 0.0, "states_at_fermi_level_per_eV_per_atom": 0.52, "unenhanced_sommerfeld_coefficient_mJ_per_K2_per_mol_of_atoms": 1.23, "density_g_per_cm3": 3.38, "volume_Å3_per_atom": 18.17, "magnetic_order": "antiferromagnetic", "kind_of_order_is_decided_in_this_method": true, "net_moment_μB_per_formula_unit": 0.0, "dimensions_of_bonding": 3, "is_polar": false, "nearest_neighbours_Å": {"V–Al": 2.67, "Sc–Al": 3.1}, "neighbours": {"Sc": "9 Al (3 at 3.10 and 6 at 3.16 Å), 3 V at 3.15 Å and 4 Sc (3 at 3.27 and 1 at 3.32 Å)", "V": "6 Al at 2.67 Å and 6 Sc at 3.15 Å [icosahedron]", "Al": "2 V at 2.67 Å, 4 Al at 2.69 Å and 6 Sc (2 at 3.10 and 4 at 3.16 Å) [icosahedron]"}, "lowest_mixture_of_other_formulas": [{"formula": "ScAl", "space_group": "Pbam", "share_of_atoms": 0.444, "formation_energy_eV_per_atom": -0.479, "structure_is_from": "OQMD"}, {"formula": "ScAl2", "space_group": "Fd-3m", "share_of_atoms": 0.333, "formation_energy_eV_per_atom": -0.53, "structure_is_from": "the Materials Project"}, {"formula": "V3Al", "space_group": "Fm-3m", "share_of_atoms": 0.222, "formation_energy_eV_per_atom": -0.278, "structure_is_from": "our own calculations"}], "energy_above_that_mixture_meV_per_atom": -19}, "notes_on_the_results": {"notes": ["The formation energy is relative to hcp Sc (ferromagnetic in r²SCAN, unlike the real metal; the moments lower it by about 40 meV per atom), bcc V and fcc Al.", "The relaxed crystal is itself among the listed phases, one from Alexandria."]}, "run_times": {"relaxation_and_ground_state": ["The learned potential PET-OMat, first guess at the structure, which DFT may not use (6 atoms): 6 s on 4 vCPUs (Intel Xeon).", "r²SCAN single point, 9 runs: from 6 s (6 atoms, 108 k-points, spin-polarised) to 20 s (6 atoms, 1,024 k-points, spin-polarised) on 4 vCPUs (AMD EPYC), summing to 1.9 min.", "r²SCAN single point, 3 runs (12 atoms, spin-polarised): from 9 s (216 k-points, light settings) to 11 s (500 k-points) on 16 vCPUs (AMD EPYC), summing to 31 s.", "r²SCAN relaxation, 3 runs (spin-polarised): from 11 s (6 atoms, 7×7×7 k-mesh, 5 steps) to 13 s (6 atoms, 7×7×7 k-mesh, 6 steps) on 16 vCPUs (AMD EPYC), summing to 35 s.", "r²SCAN single point with band energies (12 atoms, 500 k-points, bands at 98 k-points, spin-polarised): 24 s on 16 vCPUs (AMD EPYC).", "Together these used 32 vCPU-minutes."]}}